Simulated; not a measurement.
{"formula": "KP15", "space_group": "P-1", "property": "Bader charges", "method": {"name": "r²SCAN+rVV10, with Bader's analysis of the density", "program": "our DFT code", "known_error": "In our tests on over 100 crystals, our DFT code's and VASP's mean charges of an element differed by 0.01 e in the median, and by about 0.3 e at most, in perchlorates, where our DFT code's match a calculation with all the electrons."}, "notes": ["Sites are numbered by element in the order of the structure's list, and are given only where an element's atoms differ by 0.05 e or more.", "A Bader charge is not an oxidation state: in a salt it's usually smaller, and in an alloy it also counts how the atoms share the space.", "Our own script averages the atoms' charges, and gives any maximum of the density on a bond between two like atoms of a non-metal or metalloid to those atoms.", "The remaining notes are on the crystal's structure and ground state.", "The gap in r²SCAN+rVV10 is typically 20 to 30% too narrow, by our tests."], "values": {"mean_charges_e": {"K": 0.81, "P": -0.05}, "charges_of_unlike_sites_e": {"P1": -0.02, "P2": -0.1, "P3": 0.01, "P4": 0.01, "P5": -0.31, "P6": -0.03, "P7": -0.08, "P8": -0.1, "P9": 0.01, "P10": -0.02, "P11": 0.02, "P12": -0.11, "P13": 0.01, "P14": -0.04, "P15": -0.07}, "mean_basin_volumes_Å3": {"K": 21.6, "P": 22.8}}, "structure": {"cell": {"a": 7.182, "b": 9.184, "c": 11.956, "alpha": 89.48, "beta": 78.31, "gamma": 71.67}, "sites": [["K", "2i", 0.216, 0.2902, 0.4974], ["P", "2i", 0.0113, 0.1569, 0.0899], ["P", "2i", 0.021, 0.0688, 0.6765], ["P", "2i", 0.0281, 0.6052, 0.8499], ["P", "2i", 0.1078, 0.7337, 0.1978], ["P", "2i", 0.1156, 0.5998, 0.6663], ["P", "2i", 0.2106, 0.9141, 0.778], ["P", "2i", 0.2489, 0.0053, 0.3169], ["P", "2i", 0.2854, 0.6208, 0.3227], ["P", "2i", 0.3044, 0.0405, 0.1299], ["P", "2i", 0.3131, 0.5155, 0.9113], ["P", "2i", 0.3361, 0.8091, 0.0646], ["P", "2i", 0.3432, 0.7069, 0.6578], ["P", "2i", 0.386, 0.2695, 0.8702], ["P", "2i", 0.4681, 0.4094, 0.2199], ["P", "2i", 0.483, 0.7685, 0.3167]], "relaxed_in": "r²SCAN+rVV10", "starting_structure": "a calculated one from the Materials Project"}, "ground_state": {"method": "r²SCAN+rVV10", "program": "our DFT code", "energy_above_hull_meV_per_atom": 0, "magnetic_order": "none"}, "run_times": {"this_property": ["Our DFT code, r²SCAN+rVV10 single point with Bader charges (32 atoms, 60 k-points): 31 s on 16 vCPUs (Intel Xeon)."]}}